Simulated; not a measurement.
{"formula": "UReB3", "space_group": "P6_3/mmc", "property": "magnetic ordering temperature, exchange couplings and magnons", "method": {"name": "r²SCAN linear response, with a classical Monte Carlo", "program": "The DFT code and UppASD 6.0.2"}, "notes": ["The spins are turned slightly, with all the electrons free to relax, and the energy is mapped on E = −Σ J e·e over pairs of unit vectors, so a positive J favours parallel spins.", "The response is on a k-mesh of 432 points, with 212 empty bands and a smearing of 0.1 eV.", "The Curie–Weiss temperature is much rougher than an ordering temperature, and can have the wrong sign where couplings compete.", "The remaining notes are on the crystal's structure and ground state.", "A partly filled 5f shell has several states in r²SCAN, and a calculation can end in one that is up to 0.1 eV per atom above the lowest, with another gap and another ranking of the magnetic orders. In our tests, r²SCAN's volumes for metals with moments on uranium ran from 4% too small to 7% too large.", "DFT can miss strong correlation in the 5f bands of uranium, so the real states at the Fermi level may be quite different."], "caution": "Some of these results are doubtful; see the notes after them.", "values": {"neel_temperature_K": null}, "structure": {"cell": {"a": 5.068, "c": 5.099}, "sites": [["U", "2c", "1/3", "2/3", 0.25], ["Re", "2a", 0, 0, 0], ["B", "6h", 0.7801, 0.5602, 0.25]], "relaxed_in": "r²SCAN", "starting_structure": "a measured one from the Crystallography Open Database"}, "ground_state": {"method": "r²SCAN", "program": "dft", "energy_above_hull_meV_per_atom": 0, "magnetic_order": "antiferromagnetic", "kind_of_order_is_decided_in_this_method": false}, "notes_on_the_results": {"notes": ["Because of the f moments of U, none of the figures below is given as a value.", "In this calculation it is a metal. Its spins are U 0.48 μB, with what they induce around them. Spin–orbit coupling is left out, and the functional describes the f moments of U badly, so what follows may be far from the truth.", "The chief couplings in meV, each with the first atom's number of such neighbours and how their spins lie: U–U +3.58 (4 at 3.88 Å, parallel), +1.96 (2 at 3.88 Å, opposed), −1.69 (2 at 5.07 Å, parallel), −1.06 (4 at 5.07 Å, opposed), +1.29 (2 at 5.10 Å, parallel), −0.89 (6 at 6.38 Å, opposed), −0.57 (4 at 8.15 Å, parallel), −0.40 (8 at 8.15 Å, half opposed), −0.64 (4 at 8.78 Å, opposed), −0.16 (2 at 8.78 Å, parallel).", "All of one atom's couplings add up to: U +19.5 meV. In such a sum each counts as positive where it favours this order. The model fades them out between 7 and 14 Å, and each sum is of the faded ones, though the chief couplings are given whole. Pairs that the crystal's symmetry relates have different couplings in this order, which no Heisenberg model on a rigid lattice would give. The couplings are therefore averaged, and then add up to: U +15.4 meV. In the model, parallel spins lie 6.6 meV per spin above this order, with the structure held.", "Cooled in UppASD, the model ends in a spiral or canted state, 1.3 meV per spin below this order. That gain is 14.0% of the cooled state's energy. In that state the U–U pairs at 3.88 Å that are opposed in this order have a mean cosine of +0.86, and the U–U pairs at 3.88 Å that are parallel in this order have a mean cosine of +0.44. That is for the averaged couplings. With those that were calculated, a small turn lowers this order's energy.", "In a classical Monte Carlo (UppASD) the cooled state orders at 37 K, against 69 K in mean field. That state isn't the collinear order that was calculated. Couplings from small turns may not hold so far from the calculated order, so they suggest only that turning some spins would lower it. Moments this small change their size as they turn, which the model leaves out, so the temperatures may be wrong by a factor of two or more. The Curie–Weiss temperature is +8.3 K.", "The remaining notes are on the crystal's structure and ground state.", "The ground state's moments on uranium are the spins alone, without the orbital moments that spin–orbit coupling brings. The real moments on uranium, and their order, may be quite different, and in many such metals they vanish.", "The magnetic order is undecided, since the lowest states are too close to rank with confidence. DFT often gives a metal weak moments that the real one lacks, so this one's may not be real.", "Spin–orbit coupling takes the ground state's density of states at the Fermi level from 0.47 to 0.75 per eV per atom. So large a change may come from a sharp peak, and is then unreliable.", "Spin–orbit coupling takes the ground state's largest spin moment from 0.51 to 0.06 μB."]}, "run_times": {"this_property": ["r²SCAN single point (20 atoms, 64 k-points, spin-polarised, light settings): 74 s on 4 vCPUs (AMD EPYC).", "r²SCAN single point with exchange couplings (20 atoms, 432 k-points, spin-polarised): 57 min on 16 vCPUs (AMD EPYC).", "UppASD, classical Heisenberg Monte Carlo temperature scan with the model's ground state (4 spins and 392 couplings per cell, supercells of some thousands of spins): 33 s on 16 vCPUs (AMD EPYC).", "Together these used 15 vCPU-hours."]}}